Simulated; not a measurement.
{"formula": "Mn2Co", "space_group": "Pnma", "property": "orbital make-up of the electronic states", "method": {"name": "r²SCAN, with Löwdin's projections of the states", "program": "our DFT code", "known_error": "In our tests on 61 crystals, our DFT code and VASP agreed within 0.05 eV on a centre and 1 point on a share nine times in ten, but another choice of orbitals often changes a share by 10 to 60% of itself, and typically moves a centre by 0.1 eV, or by 0.3 for an early metal's d and 0.7 for a metal's p."}, "notes": ["Our DFT code projects the states on free atoms' orbitals, made orthogonal by Löwdin's method, and our own script averages over energy, so counts and shares are approximate.", "A shell's centre is the mean energy of the middle 80% of its filled states, over all its element's atoms, and its marks are the means around their 10% and 90% points. Its count includes its share of the bonds, so a formally empty shell has one too.", "Energies are from the Fermi level, and states are counted down to −12 eV. A shell may have gaps between its marks, so its centre is a mean and needn't be a level. Weight in a distant band can pull a mark far out, and the centre too.", "Densities of states are of both spins, and are converged to about 5%, except beside narrow peaks and in dips. Those at the Fermi level are averaged over about 0.1 eV, so beside a steep edge they take in its tail.", "The rest of the states lies in shells that aren't named, such as most elements' outer s, or in no orbital, as between the atoms. Most metals' empty p shells aren't projected on, so their neighbours' counts and shares take in part of that weight.", "The remaining notes are on the crystal's structure and ground state.", "r²SCAN puts the magnetic metals Cr, Fe and Co too low in energy beside many of their compounds, so one that has been made can seem unstable, most of all where that element is among its competing phases.", "r²SCAN can give a metal moments that are too large, or that the real one lacks, and can choose the wrong order.", "r²SCAN's large moments on Mn made several metals' volumes over 5% too large in our tests."], "caution": "The crystal's structure or ground state is in some doubt; see the notes after the results.", "structure": {"cell": {"a": 5.076, "b": 4.133, "c": 7.263}, "sites": [["Mn", "4c", 0.014, 0.25, 0.2478], ["Mn", "4c", 0.1848, 0.25, 0.5808], ["Co", "4c", 0.172, 0.25, 0.9205]], "relaxed_in": "r²SCAN", "starting_structure": "a calculated one from the Alexandria database"}, "values": {"filled_shells": {"Mn 3d": {"electrons_per_atom": 5.7, "centre_eV": -3.02, "lower_mark_eV": -4.6, "upper_mark_eV": -1.1}, "Co 3d": {"electrons_per_atom": 7.9, "centre_eV": -2.26, "lower_mark_eV": -4.2, "upper_mark_eV": -1.0}}, "states_at_the_fermi_level_per_eV_per_atom": 0.7, "mean_states_per_eV_per_atom_in_ranges_from_the_fermi_level": {"−1.5 to 0 eV": 1.0, "−0.3 to 0 eV": 0.6, "0 to 0.3 eV": 0.66, "0 to 1.5 eV": 0.81}, "shares_at_the_fermi_level_percent": {"Mn 3d": 53, "Co 3d": 22, "the rest": 25}, "states_at_the_fermi_level_per_eV_per_atom_of_its_element": {"Mn 3d": 0.55, "Co 3d": 0.47}}, "ground_state": {"method": "r²SCAN", "program": "our DFT code", "energy_above_hull_meV_per_atom": 152, "magnetic_order": "antiferromagnetic"}, "notes_on_the_results": {"notes": ["Within 1.5 eV of the Fermi level the density of states, per eV and atom and averaged over about 0.1 eV, is highest (1.81) at −1.35 eV. Within 1.5 eV of the Fermi level it is lowest (0.36) at +0.45 eV.", "The remaining notes are on the crystal's structure and ground state.", "The crystal's relaxation moved far from the starting structure.", "The crystal lies 152 meV per atom above another structure of this formula, one from our own calculations in space group I4/mmm."]}, "run_times": {"this_property": ["Our DFT code, r²SCAN single point with density of states (12 atoms, 315 k-points, 1,872-point k-mesh for the density of states, spin-polarised): 2.6 min on 16 vCPUs (AMD EPYC)."]}}